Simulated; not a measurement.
{"formula": "SrPd2SbAs", "space_group": "P4/nmm", "property": "relaxed structure and formation energy", "method": {"name": "r²SCAN", "program": "dft", "known_error": "On compounds other than oxides and halides in our tests, it missed measured formation enthalpies by 0.06 eV per atom and volumes by 1.6% on average. Its competing phases and elements may have used any of our builds. Put on one zero, their energies agreed within 0.13 meV per atom in nine of ten, but about one magnetic run in fifty ended in another state."}, "notes": ["A learned potential took the relaxation's first steps, and DFT finished it. No distortion of lower symmetry was looked for, except any that an order of spins or orbitals brings, so the crystal may be unstable against one.", "The values with spin–orbit coupling rest on a further run, with no atom moved. All the others leave it out.", "The hull is built from a list of measured and predicted phases of these elements, in the same method. Most of those were relaxed by a learned potential and then loosely by DFT, which in a few left the potential's cell as it was.", "In our tests the cohesive energies of 22 transition metals missed by 0.4 eV per atom on average, and a compound carries its elements' errors in proportion.", "The states at the Fermi level are averaged over about 0.1 eV.", "A label such as Pd1 counts that element's sites, in the structure's order.", "Our list of phases has no other structure of this formula, so none was compared."], "structure": {"origin_choice": 2, "cell": {"a": 4.596, "c": 10.307}, "sites": [["Sr", "2c", 0.25, 0.25, 0.2622], ["Pd", "2a", 0.75, 0.25, 0], ["Pd", "2c", 0.25, 0.25, 0.6075], ["Sb", "2c", 0.25, 0.25, 0.8653], ["As", "2b", 0.75, 0.25, 0.5]], "relaxed_in": "r²SCAN", "before_relaxation": {"source": "a calculated one from the Open Quantum Materials Database", "space_group": "P4/nmm", "origin_choice": 2, "cell": {"a": 4.606, "c": 10.383}, "sites": [["Sr", "2c", 0.25, 0.25, 0.2618], ["Pd", "2a", 0.75, 0.25, 0], ["Pd", "2c", 0.25, 0.25, 0.6085], ["Sb", "2c", 0.25, 0.25, 0.8646], ["As", "2b", 0.75, 0.25, 0.5]]}}, "values": {"formation_energy_eV_per_atom": -0.85, "energy_above_hull_meV_per_atom": 0, "cohesive_energy_eV_per_atom": 3.93, "band_gap_eV": 0.0, "states_at_fermi_level_per_eV_per_atom": 0.44, "unenhanced_sommerfeld_coefficient_mJ_per_K2_per_mol_of_atoms": 1.05, "density_g_per_cm3": 7.58, "volume_Å3_per_atom": 21.77, "magnetic_order": "none", "formation_energy_with_spin_orbit_eV_per_atom": -0.846, "band_gap_with_spin_orbit_eV": 0.0, "states_at_fermi_level_with_spin_orbit_per_eV_per_atom": 0.45, "dimensions_of_bonding": 3, "is_polar": false, "nearest_neighbours_Å": {"Pd–As": 2.55, "Pd–Sb": 2.66, "Sr–As": 3.36}, "neighbours": {"Sr": "4 As at 3.36 Å, 4 Sb at 3.51 Å and 9 Pd (4 at 3.52, 4 at 3.55 and 1 at 3.56 Å) [1 more Sb at 4.09 Å]", "Pd1": "4 Sb at 2.68 Å and 4 Pd at 3.25 Å", "Pd2": "4 As at 2.55 Å and 1 Sb at 2.66 Å [PdAs₄, all to one side, with angles of 79 and 128°]", "Sb": "5 Pd (1 at 2.66 and 4 at 2.68 Å) and 4 Sr at 3.51 Å [1 more Sr at 4.09 Å]", "As": "4 Pd at 2.55 Å and 4 Sr at 3.36 Å [distorted AsPd₄Sr₄ triangular dodecahedron]"}, "lowest_mixture_of_other_formulas": [{"formula": "Sr2Pd3As3", "space_group": "Immm", "share_of_atoms": 0.533, "formation_energy_eV_per_atom": -0.951, "structure_is_by_analogy": true}, {"formula": "SrPd2Sb2", "space_group": "P4/nmm", "share_of_atoms": 0.333, "formation_energy_eV_per_atom": -0.828, "structure_is_from": "the Materials Project"}, {"formula": "PdSb", "space_group": "P6_3/mmc", "share_of_atoms": 0.133, "formation_energy_eV_per_atom": -0.429, "structure_is_from": "the Materials Project"}], "energy_above_that_mixture_meV_per_atom": -10}, "notes_on_the_results": {"notes": ["Through its 4 As, Sr shares a face with 1 Pd, edges with 4 Sr and 4 Pd, and corners with 4 Sr (Sr–As–Sr 86°) and 4 Pd. Through its 4 As, Pd2 shares a face with 1 Sr, edges with 4 Sr and 4 Pd, and corners with 4 Sr and 4 Pd (Pd–As–Pd 128°). That count leaves out Sb.", "The formation energy is relative to fcc Sr (ferromagnetic in r²SCAN, unlike the real metal; the moments lower that metal by about 8 meV per Sr atom), fcc Pd (ferromagnetic in r²SCAN, unlike the real metal; the moments lower that metal by about 10 meV per Pd atom), rhombohedral Sb and black As (not its usual form).", "The relaxed crystal is itself among the listed phases, one from OQMD.", "No lower state came from starting with parallel or opposed spins."]}, "run_times": {"relaxation_and_ground_state": ["The learned potential PET-MAD, first guess at the structure, which DFT may not use (10 atoms): 10 s on 4 vCPUs (Intel Xeon).", "r²SCAN single point, 8 runs: from 12 s (10 atoms, 144 k-points, light settings) to 32 s (20 atoms, 72 k-points, spin-polarised, light settings) on 4 vCPUs (AMD EPYC), summing to 2.4 min.", "r²SCAN single point, 2 runs (20 atoms, 72 k-points, spin-polarised, light settings): 16 to 19 s each on 16 vCPUs (AMD EPYC).", "r²SCAN relaxation (10 atoms, 192 k-points, 5 steps): 10 s on 16 vCPUs (AMD EPYC).", "r²SCAN single point with band energies (10 atoms, 196 k-points, bands at 121 k-points): 12 s on 16 vCPUs (AMD EPYC).", "r²SCAN single point with density of states (10 atoms, 147 k-points, 1,176-point k-mesh for the density of states): 10 s on 16 vCPUs (AMD EPYC).", "r²SCAN+SOC single point with density of states (10 atoms, 147 k-points, 1,176-point k-mesh for the density of states): 35 s on 16 vCPUs (AMD EPYC).", "Together these used 37 vCPU-minutes."]}}